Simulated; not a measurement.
{"formula": "PdAuBr4", "space_group": "P-1", "property": "electric field gradients and quadrupole couplings", "method": {"name": "r²SCAN+rVV10", "program": "dft", "known_error": "These runs use the DFT code's usual PAW data, as the ground state did."}, "notes": ["The gradients are for atoms at rest. Vzz is the tensor's principal value of largest size. A coupling is the size of eQVzz/h, for the isotope's tabulated quadrupole moment Q (Stone, IAEA, INDC(NDS)-0833, 2021). A site's number counts its element's sites in the structure's order.", "Spin–orbit coupling is left out, which can move the gradients at and beside Au. In our tests it moved some heavy elements' by next to nothing, and Bi's in Bi₂Se₃ by over half.", "The gradients are those of the magnetic state, whose order, uneven filling of the orbitals or slight distortion can give a site a gradient or an asymmetry that the structure's symmetry forbids. Where it makes a site's atoms differ, the largest is given. An NQR line leaves out the hyperfine field of that order, which would split it.", "The remaining notes are on the crystal's structure and ground state.", "r²SCAN+rVV10 can choose the wrong magnetic order, or give one to a crystal that really has none."], "caution": "Some of these results are doubtful; see the notes after them.", "structure": {"cell": {"a": 6.987, "b": 7.311, "c": 7.754, "alpha": 109.58, "beta": 100.97, "gamma": 109.78}, "sites": [["Pd", "2i", 0.0182, 0.2712, 0.0434], ["Au", "2i", 0.4183, 0.1479, 0.7742], ["Br", "2i", 0.1118, 0.7806, 0.6981], ["Br", "2i", 0.1768, 0.3417, 0.8044], ["Br", "2i", 0.3179, 0.0209, 0.2108], ["Br", "2i", 0.3401, 0.5632, 0.3138]], "relaxed_in": "r²SCAN+rVV10", "starting_structure": "a calculated one from the Alexandria database"}, "values": {"sites": {"Pd": {"Vzz_1e21_V_per_m2": null}, "Au": {"Vzz_1e21_V_per_m2": 17.4, "asymmetry": 0.29, "Vzz_axis": "at 86° to its shortest bond (to Br)", "isotope": "197Au", "quadrupole_coupling_size_MHz": 230, "highest_NQR_line_MHz": 117}, "Br1": {"Vzz_1e21_V_per_m2": -40.3, "asymmetry": 0.96, "isotope": "79Br", "quadrupole_coupling_size_MHz": 301, "highest_NQR_line_MHz": 172}, "Br2": {"Vzz_1e21_V_per_m2": -41.9, "asymmetry": 0.61, "isotope": "79Br", "quadrupole_coupling_size_MHz": 313, "highest_NQR_line_MHz": 166}, "Br3": {"Vzz_1e21_V_per_m2": -41.3, "asymmetry": 0.58, "isotope": "79Br", "quadrupole_coupling_size_MHz": 309, "highest_NQR_line_MHz": 163}, "Br4": {"Vzz_1e21_V_per_m2": -39.4, "asymmetry": 0.88, "isotope": "79Br", "quadrupole_coupling_size_MHz": 294, "highest_NQR_line_MHz": 165}}}, "ground_state": {"method": "r²SCAN+rVV10", "program": "dft", "energy_above_hull_meV_per_atom": 50, "magnetic_order": "antiferromagnetic"}, "notes_on_the_results": {"notes": ["In 10²¹ V/m², Vzz comes out as −15.6 (asymmetry 0.01) at Pd. That isn't given as a value, since it's what is left of large parts that cancel, on which our codes have disagreed.", "By Löwdin's projections in the DFT code, Au's d orbitals hold 9.57 electrons, and dxy + dx²−y² − (dxz + dyz)/2 − dz² is −0.29, with z along the axis of Vzz. These counts move charge from anions to cations, so they compare only between sites with like neighbours, and to about 0.03 electron. A positive imbalance makes Vzz more positive, but uneven p orbitals, which aren't counted, often outweigh it.", "The gradient at Au is less sure than the known error says. Those of linear gold(I) were 11 to 38% too small, and those of square-planar gold(III) up to 1.9 mm/s off, most of all where the measured one is near zero.", "Where the asymmetry is near 1, Vzz's sign and axis say little.", "The remaining notes are on the crystal's structure and ground state.", "The crystal's relaxation began in space group C2/c with 12 atoms in the primitive cell, and didn't keep that symmetry.", "In r²SCAN+rVV10, a gap as narrow as this crystal's is often half the real one, or less."]}, "run_times": {"this_property": ["r²SCAN+rVV10 single point with electric field gradients (24 atoms, 144 k-points, spin-polarised): 2.0 min on 16 vCPUs (Intel Xeon).", "r²SCAN+rVV10 single point (24 atoms, 144 k-points, spin-polarised): 2.6 min on 16 vCPUs (Intel Xeon).", "Together these used 73 vCPU-minutes."]}}